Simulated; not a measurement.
{"formula": "ZrSe3", "space_group": "P2_1/m", "property": "each d shell's own U and V, and the gap and moments with them", "method": {"name": "linear response for U and V, starting from the crystal as relaxed in r²SCAN+rVV10", "program": "dft", "settings": {"element": "Zr"}, "run_in": "PBEsol+U+V", "as_run": ["The DFT code calculated U and V by linear response in PBEsol, without spin and with no atom moved, and repeated that until they were self-consistent."], "by_quantity": ["band gap: PBEsol with its own U and V"], "in_general": "U, the repulsion within a d shell, and V, that with the ligands' p shells, come from their occupations' response to shifted levels, self-consistently in PBEsol, on the ground state's structure and magnetic order. A U belongs to its functional and orbitals, here the 2+ ions'. Gaps missed measured ones by 0.7 eV on average. A 3d oxide's valence top can be falsely O p, as in LiCoO₂. The DFT code calculates the states, their responses and each U and V. Our own scripts take means, gaps and orbitals' shares from its outputs, and the middle of any V that it gives only as a range.", "caveats": ["U and V are calculated, but the orbitals on which they act were chosen here partly for giving gaps nearer to some measured ones, perhaps including this crystal's."]}, "notes": ["The DFT code calculated U and V by linear response in PBEsol, without spin and with no atom moved, and repeated that until they were self-consistent."], "values": {"mean_U_by_linear_response_in_eV": 3.12, "mean_V_to_the_ligands_by_linear_response_in_eV": 0.39, "band_gap_by_PBEsol+U+V_in_eV": 0.4, "largest_moment_of_an_atom_by_PBEsol+U+V_in_μB": 0, "d_share_of_the_valence-band_top_by_PBEsol+U+V_in_%": 13}, "structure": {"cell": {"a": 5.438, "b": 3.762, "c": 9.494, "beta": 97.56}, "sites": [["Zr", "2e", 0.2144, 0.25, 0.3435], ["Se", "2e", 0.0446, 0.25, 0.8267], ["Se", "2e", 0.6141, 0.25, 0.8326], ["Se", "2e", 0.737, 0.25, 0.4456]], "relaxed_in": "r²SCAN+rVV10", "starting_structure": "a measured one from the Crystallography Open Database"}, "notes_on_the_results": {"notes": ["U: Zr 3.12 eV. V: Zr–Se 0.39 eV at 2.73 to 2.88 Å.", "Raising the d levels of one Zr atom drives electrons out of its shell at 0.618 per eV with the potential held, and at 0.222 once the other electrons have responded. U is roughly the difference of those two rates' reciprocals.", "Occupations of the natural d orbitals, out of 1: Zr, 2.39 electrons, 0.29 × 2, 0.26, 0.22, 0.13 of each spin.", "Band gap: U and V give 0.40 eV, the same U alone gives 0.39 eV, and plain PBEsol gives 0.30 eV.", "Within 0.3 eV of the k-mesh's band edges, the valence band is 85% Se p and 13% Zr d, and the conduction band 84% Se p and 6% Zr d. Here d is counted on the 2+ ions' orbitals."]}, "run_times": {"this_calculation": ["PBEsol+U+V self-consistent Hubbard parameters by DFPT with ground states and bands (8 atoms, 8 k-points, 8-point q-mesh): 1.9 min on 16 vCPUs (AMD EPYC)."]}}